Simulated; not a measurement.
{"formula": "Sr3SbP", "space_group": "P2_1/c", "property": "Bader charges", "method": {"name": "r²SCAN+rVV10, with Bader's analysis of the density", "program": "our DFT code", "known_error": "In our tests on over 100 crystals, our DFT code's and VASP's mean charges of an element differed by 0.01 e in the median, and by about 0.3 e at most, in perchlorates, where our DFT code's match a calculation with all the electrons."}, "notes": ["A Bader charge is not an oxidation state: in a salt it's usually smaller, and in an alloy it also counts how the atoms share the space.", "Our own script averages the atoms' charges, and gives any maximum of the density on a bond between two like atoms of a non-metal or metalloid to those atoms.", "The values leave out spin–orbit coupling.", "The remaining notes are on the crystal's structure and ground state.", "Without spin–orbit coupling, a narrow gap in r²SCAN+rVV10 of a compound of Sb, Te, Hg or Tl can be too wide as well as too narrow."], "caution": "The crystal's structure or ground state is in some doubt; see the notes after the results.", "structure": {"cell": {"a": 9.192, "b": 8.461, "c": 8.864, "beta": 99.17}, "sites": [["Sr", "4e", 0.0508, -0.0024, 0.2191], ["Sr", "4e", 0.262, 0.6136, 0.081], ["Sr", "4e", 0.3689, 0.2051, 0.9814], ["Sb", "4e", 0.4115, 0.5655, 0.7637], ["P", "4e", 0.0586, 0.218, 0.5105]], "relaxed_in": "r²SCAN+rVV10", "starting_structure": "a calculated one from the Alexandria database"}, "values": {"mean_charges_e": {"Sr": 1.37, "Sb": -2.05, "P": -2.07}, "mean_basin_volumes_Å3": {"Sr": 22.4, "Sb": 57.7, "P": 45.1}}, "ground_state": {"method": "r²SCAN+rVV10", "program": "our DFT code", "energy_above_hull_meV_per_atom": 43, "magnetic_order": "none"}, "notes_on_the_results": {"notes": ["The remaining notes are on the crystal's structure and ground state.", "The crystal lies 43 meV per atom above another structure of this formula, one built by analogy with a form of Ca₃SbP, in space group Pnma."]}, "run_times": {"this_property": ["Our DFT code, r²SCAN+rVV10 single point with Bader charges (20 atoms, 60 k-points): 19 s on 16 vCPUs (AMD EPYC)."]}}